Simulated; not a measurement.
{"formula": "GeOSe", "space_group": "P2_1/c", "property": "effective masses", "method": {"name": "r²SCAN+rVV10 without spin–orbit coupling or phonons, as the bare bands' conductivity masses, averaged over each edge's carriers at 300 K", "program": "The DFT code and BoltzTraP2 26.3.1", "known_error": "We have no test on bands as narrow as its holes', whose masses depend strongly on the functional, and whose real carriers often hop as small polarons, while in our tests the electrons' masses of 12 semiconductors were 8% off HSE06's."}, "notes": ["The layers lie in the bc plane.", "A carrier's mass is the harmonic mean over directions.", "The distance to the next band is the least at one k-point, among the states within 0.1 eV of the edge.", "Coordinates of k are in the reciprocal axes of the conventional cell.", "The remaining notes are on the crystal's structure and ground state.", "The gap in r²SCAN+rVV10 is typically 20 to 30% too narrow, by our tests."], "caution": "The crystal's structure or ground state is in some doubt; see the notes after the results.", "structure": {"cell": {"a": 7.52, "b": 4.986, "c": 7.128, "beta": 102.85}, "sites": [["Ge", "4e", 0.139, 0.1841, 0.2831], ["O", "4e", 0.0664, 0.6471, 0.7185], ["Se", "4e", 0.3357, 0.1806, 0.5893]], "relaxed_in": "r²SCAN+rVV10", "starting_structure": "a calculated one from the Alexandria database"}, "values": {"electron_mass_mₑ": 0.34, "electron_masses_by_direction_mₑ": {"at 2° from c": 0.18, "at 2° from the normal to the bc plane": 0.41, "along b": 1.7}, "electron_mass_within_layers_mₑ": 0.32, "electron_density_of_states_mass_mₑ": 0.45, "effective_density_of_conduction_states_at_300_K_per_cm3": 7.6e+18, "conduction_bottom_at": "Γ", "distance_to_the_next_conduction_band_eV": 0.67, "hole_mass_mₑ": 3.5, "hole_masses_by_direction_mₑ": {"along c": 2.4, "along b": 2.5, "normal to the bc plane": 27}, "hole_mass_within_layers_mₑ": 2.4, "hole_density_of_states_mass_mₑ": 4.5, "effective_density_of_valence_states_at_300_K_per_cm3": 2.4e+20, "valence_top_at": "near k = (0.1, 0, 0.1)", "distance_to_the_next_valence_band_eV": 0.14}, "ground_state": {"method": "r²SCAN+rVV10", "program": "dft", "energy_above_hull_meV_per_atom": 104, "magnetic_order": "none"}, "notes_on_the_results": {"notes": ["The remaining notes are on the crystal's structure and ground state.", "The crystal's relaxation moved far from the starting structure."]}, "run_times": {"this_property": ["r²SCAN+rVV10 single point with band energies, 6 runs (12 atoms, 36 k-points): from 8 s (bands at 66 k-points) to 16 s (bands at 320 k-points) on 16 vCPUs (AMD EPYC), summing to 80 s.", "r²SCAN+rVV10 single point with band energies (12 atoms, 36 k-points, bands at 1 k-point): 8 s on 4 vCPUs (AMD EPYC).", "BoltzTraP2, band interpolation and Boltzmann transport (12 atoms, 5 bands, 683 irreducible k-points): 26 s on 4 vCPUs (AMD EPYC).", "Together these used 24 vCPU-minutes."]}}